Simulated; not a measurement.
{"formula": "ZnCO3", "space_group": "Pnma", "property": "lattice thermal conductivity", "of": {"temperature_K": 600}, "method": {"name": "the phonons' Boltzmann equation with three-phonon, four-phonon and isotope scattering, and wave-like tunnelling between branches, on forces from r²SCAN", "program": "The DFT code, phono3py 4.13 and FourPhonon 1.3, with our own scripts for the force constants", "known_error": "In our test of r²SCAN near 300 K on 7 crystals with such strongly damped phonons, it was typically a factor of 1.4 from the measured value, and mostly too low."}, "notes": ["The crystal is taken as perfectly ordered, and any mixing of its elements on one kind of site, as in a solid solution, would usually lower the conductivity, and greatly if their masses differ widely.", "The conductivity is a mean over directions, for the perfect lattice as it is at 0 K, whether or not that survives to this temperature.", "The force constants were fitted to the forces in 70 randomly displaced supercells, with Born charges found by perturbation theory with r²SCAN.", "The strongest bonds set the cubic forces' share, which says little of a loosely held atom.", "The carriers' medians are weighted by the heat that each mode carries, and that of the free path needn't be the product of the other two. These medians follow whichever modes still carry the heat, so more scattering can raise them.", "Branches are counted from the lowest at each wavevector.", "The phonons' mesh has 315 wavevectors, and a listed mode's share of the heat is that of all its equivalent wavevectors together. The modes nearest Γ also stand for the longer waves that the mesh misses, so their shares, and those of the lowest frequencies, depend on the mesh. The four-phonon rates are sampled at random, so the lifetime and share of a mode that is scattered mostly that way can be far off.", "Tunnelling between branches is in the conductivity, and is left out of the shares of the heat and of the medians.", "An element's sites are numbered in the order in which the structure lists them.", "Wavevectors q are in the reciprocal axes of the conventional cell.", "The remaining notes are on the crystal's structure and ground state.", "The gap in r²SCAN is typically 20 to 30% too narrow, by our tests."], "caution": "Some of these results are doubtful; see the notes after them.", "values": {"conductivity_W_per_m_K": 1.9, "conductivity_by_axis_W_per_m_K": {"a": 1.8, "b": 1.9, "c": 1.9}, "isotopically_pure_conductivity_W_per_m_K": 1.9, "conductivity_in_100_nm_grains_W_per_m_K": 1.7, "conductivity_by_axis_within_one_100_nm_grain_W_per_m_K": {"a": 1.7, "b": 1.8, "c": 1.8}, "frequency_below_which_heat_is_carried_in_100_nm_grains_cm-1": {"50%": 79, "90%": 314}, "percent_of_heat_by_the_lowest_three_branches_in_100_nm_grains": 63, "lattice_thermal_diffusivity_mm2_per_s": 0.53, "isochoric_heat_capacity_MJ_per_m3_K": 3.56, "heat_carriers": {"median_free_path_nm": 5.1, "median_speed_km_per_s": 3.0, "median_lifetime_ps": 1.6, "percent_of_heat_capacity_that_carries_half_the_heat": 0.8}, "frequency_below_which_heat_is_carried_cm-1": {"50%": 76, "90%": 283}, "percent_of_heat_by_frequency_cm-1": {"0 to 100": 67, "100 to 200": 18, "200 to 300": 5, "300 to 400": 3, "400 to 500": 0, "500 to 600": 0, "600 to 700": 0, "700 to 800": 0, "800 to 900": 0, "over 900": 5}, "percent_of_heat_by_branch": {"1": 27, "2": 17, "3": 23, "4": 3, "5": 3, "6": 1, "7 to 60": 26}, "modes_that_carry_the_most_heat": [{"branch": 3, "at": "q = (1/7, 0, 0)", "equivalent_wavevectors": 2, "frequency_cm-1": 49, "speed_km_per_s": 5.9, "lifetime_ps": 7.2, "percent_of_heat": 4.6}, {"branch": 3, "at": "q = (0, 0, 1/9)", "equivalent_wavevectors": 2, "frequency_cm-1": 57, "speed_km_per_s": 6.5, "lifetime_ps": 5.1, "percent_of_heat": 4.2}, {"branch": 3, "at": "q = (1/7, 0, 1/9)", "equivalent_wavevectors": 4, "frequency_cm-1": 76, "speed_km_per_s": 6.2, "lifetime_ps": 3.0, "percent_of_heat": 3.8}, {"branch": 3, "at": "q = (1/7, 1/5, 0)", "equivalent_wavevectors": 4, "frequency_cm-1": 76, "speed_km_per_s": 6.0, "lifetime_ps": 2.3, "percent_of_heat": 2.8}, {"branch": 1, "at": "q = (1/7, 0, 0)", "equivalent_wavevectors": 2, "frequency_cm-1": 25, "speed_km_per_s": 3.0, "lifetime_ps": 17, "percent_of_heat": 2.7}, {"branch": 1, "at": "q = (0, 1/5, 0)", "equivalent_wavevectors": 2, "frequency_cm-1": 28, "speed_km_per_s": 3.1, "lifetime_ps": 14, "percent_of_heat": 2.7}, {"branch": 1, "at": "q = (1/7, 1/5, 1/9)", "equivalent_wavevectors": 8, "frequency_cm-1": 45, "speed_km_per_s": 3.0, "lifetime_ps": 4.8, "percent_of_heat": 2.5}, {"branch": 1, "at": "q = (1/7, 0, 1/9)", "equivalent_wavevectors": 4, "frequency_cm-1": 35, "speed_km_per_s": 2.9, "lifetime_ps": 8.2, "percent_of_heat": 2.3}], "heat_capacity_weighted_anharmonic_linewidth_percent_of_frequency": 7.3, "cubic_forces_at_classical_thermal_displacements_percent_of_harmonic": 18, "four_phonon_percent_of_heat_carrying_phonons_scattering": 16, "tunnelling_percent_of_conductivity": 32}, "structure": {"cell": {"a": 5.877, "b": 7.531, "c": 4.361}, "sites": [["Zn", "4a", 0, 0, 0], ["C", "4c", 0.1334, 0.25, 0.4988], ["O", "4c", 0.0482, 0.25, 0.2294], ["O", "8d", 0.1818, 0.1021, 0.6326]], "relaxed_in": "r²SCAN", "starting_structure": "a calculated one from the Alexandria database"}, "ground_state": {"method": "r²SCAN", "program": "dft", "energy_above_hull_meV_per_atom": 49, "magnetic_order": "none"}, "notes_on_the_results": {"notes": ["The conductivity would be 16% higher without four-phonon scattering, and 1% higher in the relaxation-time approximation.", "Our own correction for the longest sound waves, which phono3py's mesh samples poorly, gives 11% of the conductivity.", "The grains' walls are taken to scatter every phonon. The conductivity in grains includes 0.61 W/(m K) of tunnelling, which was calculated again with the walls' scattering added to the modes' widths. The values by axis within one grain include tunnelling.", "Tunnelling isn't calculated again for the mean values without four-phonon scattering and with one isotope of each element, but is held at 0.61 W/(m K).", "By the fitted force constants, the lowest optical mode at Γ is 96 cm⁻¹, moving the atoms mostly along a, with 87% of its kinetic energy on Zn and 12% on O (12% on O2); and the lowest mode of the waves that double the cell, at q = (0, 1/2, 0), is 65 cm⁻¹, moving the atoms mostly along a, with 64% of its kinetic energy on Zn and 30% on O (23% on O2). A mode can be low because its atoms are heavy, so these shares needn't show which atom is held most loosely.", "At 600 K its phonons are strongly damped. Heat then also shifts their frequencies, which is left out, and can change the value by a third or more.", "A separate calculation of its harmonic spectrum, by frozen waves, found no imaginary mode at its own wavevectors.", "The remaining notes are on the crystal's structure and ground state.", "The crystal lies 49 meV per atom above another structure of this formula, a measured one (COD 9000099) in space group R-3c."]}, "run_times": {"this_property": ["Drawing of randomly displaced supercells: 3 s on 4 vCPUs (AMD EPYC).", "r²SCAN single point, 60 runs: from 5 s (60 atoms, 2×2×2 k-mesh) to 23 s (100 atoms, 6 k-points) on 16 vCPUs, summing to 13 min.", "r²SCAN single point, 14 runs: from 18 s (60 atoms, 6 k-points) to 26 s (80 atoms, 4 k-points) on 4 vCPUs (Intel Xeon), summing to 5.0 min.", "r²SCAN DFPT permittivity and Born charges with their ground state (20 atoms, 48 k-points, further k-points of its own for the field's response): 19 s on 16 vCPUs (Intel Xeon).", "phono3py and FourPhonon, phonon Boltzmann transport with three-phonon scattering and randomly sampled four-phonon processes, after a fit of force constants to given forces (20 atoms, 315 three-phonon q-points): 4.7 min on 16 vCPUs (AMD EPYC).", "Together these used 5.1 vCPU-hours."]}}